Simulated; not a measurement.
{"material": "amorphous SiO₂/largely crystalline HfO₂ with an oxide layer of 50% Mo and 50% Tm", "family": "dipole layers between amorphous silica and largely crystalline hafnia", "design": {"dopant": "Mo", "codopant": "Tm", "share": 50}, "added_cations_1e14_per_cm2": {"Mo": 3.63, "Tm": 3.63}, "method": "Learned potentials made this structure. NEP89 quenched the two films, and PET-MAD relaxed them, and then, with every mass set to 25 u, melted the middle of the stack at 5000 K, held it at 3200 K for 4.5 ps, cooled it to 1400 K in 9 ps and then to 100 K, and relaxed it. r²SCAN in our DFT code at 500 eV (PAW, Γ point, dipole correction) then relaxed it for up to 12 steps, towards 0.12 eV/Å. Atoms tagged 0 stayed where the potentials put them, and those tagged 2 moved as one body. The undoped stacks' and crystalline oxides' values were calculated beforehand in our DFT code, with the same PAW files. A threshold shift is the vacuum step of a blank, which is the same stack with a layer of HfO₂, less this stack's. The learned potential is poor for open 4f shells, so it melted Lu in place of Tm, and only the DFT relaxation tells the two apart. There Tm is trivalent, with its 4f electrons held in the core, so their levels are left out of the gap.", "check_against_measurements": "This method missed its check: for six elements, differences between mean shifts were 0.32 V off, where 0.25 was allowed and predicting no change gives 0.44. That supports a large change's direction, and not its size. The other quantities are unchecked. No measured shift was compared for Mo. No measured shift was compared for Tm.", "limits": "There is no silicon channel, gate metal or fixed charge, and the layer was put at the interface by hand. The potentials have no explicit long-range electrostatics. PET-MAD's energies favour large dipoles more than r²SCAN's do, so it probably exaggerates differences between layers. The slab's free faces can set its gap. The melt's height is fixed by an assumed volume for each oxide, which the added thickness mostly repeats.", "note": "This is one small glass. Its step scatters from glass to glass by 0.6 to 1.2 V, depending on the layer, so only the mean of many is a prediction. A state's shares are as our DFT code divides it among the atoms, and another division would give other shares.", "caution": "Some of these results are doubtful; see the notes after them.", "zero_of_the_shifts": "The blank only adds HfO₂ to HfO₂, which should shift nothing, yet its vacuum step lies 0.26 ± 0.05 V from that of the stack with no layer, for an unknown cause. So the zero of these shifts is unsure by about that much, and those from the blank were mostly more negative than the measured ones. This layer's mean shift is negative from the blank and positive from the stack with no layer, so the calculation doesn't show which way it moves a threshold.", "threshold_shift_of_all_cells_V": {"mean": -0.023, "standard_error": 0.073, "cells": 126, "mean_from_the_stack_with_no_layer": 0.239}, "r2SCAN": {"vacuum_step_hafnia_less_silica_eV": -1.919, "slab_gap_eV": 2.861, "highest_filled_state_shares": {"O": 0.94, "Si": 0.0, "Hf": 0.05, "Tm": 0.0, "Mo": 0.0}, "lowest_empty_state_shares": {"O": 0.39, "Si": 0.0, "Hf": 0.02, "Tm": 0.02, "Mo": 0.57}, "threshold_shift_V": 0.242, "largest_force_left_eV_per_angstrom": 0.078, "dopants": {"Mo": {"effective_coordination_number": 3.92, "oxygen_bond_angstrom": 1.775, "share_of_its_oxygens_on_Si": 0.12, "share_of_its_oxygens_on_Hf": 0.47}, "Tm": {"effective_coordination_number": 5.2, "oxygen_bond_angstrom": 2.226, "share_of_its_oxygens_on_Si": 0.74, "share_of_its_oxygens_on_Hf": 0.11}}, "Si_O_Si_bridges": 41, "oxygens_on_one_Si": 14, "O_O_bonds": 0}, "structure_from_the_learned_potentials": {"cell_angstrom": [10.5, 10.5, 30.0], "elements": "O O O O Si O O Si Si Si O O Si O O O O Si Si O O O O O Si Si O Si O O O O O Si Si Si O Si Si Si Si O O O O O O Si O O O O O O O O O O Si Si Si O O Si O O Si O O O Si O O O Hf O O Hf O O O Hf O O Hf O Hf Hf O O O O Hf Hf Hf O O O Hf Hf O O O O O O O Hf Hf Hf Hf O O Hf Hf O O O O Hf O O Hf Hf O Hf O Hf O O O Hf O O O O O O Hf O O O O O Tm O O Tm O Mo O O Mo O O Mo O O O Tm O O O O O O Mo Tm O O", "tags": "01001011111001110110111010011010100000000111001001101010000100000110111021211212122221222112111221122222221111111222111112112112121212122222121111111111111111111111111111", "positions_angstrom": [[6.782, 2.084, 7.468], [10.485, 7.894, 10.229], [2.41, 1.189, 8.265], [6.141, 0.869, 5.228], [1.028, 7.076, 11.224], [6.708, 7.78, 6.496], [0.822, 0.723, 14.854], [10.494, 0.63, 11.43], [10.239, 5.011, 9.733], [2.062, 1.152, 15.825], [10.286, 3.52, 10.388], [4.824, 8.987, 5.349], [7.979, 6.825, 6.914], [6.0, 0.275, 12.269], [4.613, 6.153, 9.901], [1.029, 5.588, 10.556], [10.348, 5.186, 8.15], [2.531, 0.34, 9.659], [8.891, 7.475, 9.846], [9.706, 1.882, 7.87], [1.386, 0.855, 10.648], [1.522, 2.706, 16.218], [8.93, 5.852, 10.19], [5.014, 4.557, 7.665], [5.219, 1.082, 11.112], [10.426, 5.354, 6.534], [1.465, 5.712, 6.082], [0.554, 3.378, 11.825], [2.254, 9.316, 9.213], [2.702, 5.34, 8.36], [0.151, 4.324, 13.069], [10.083, 3.88, 5.978], [10.426, 1.96, 12.44], [9.359, 0.531, 8.705], [7.016, 2.098, 5.855], [4.957, 0.007, 5.956], [5.346, 5.989, 5.406], [6.513, 0.741, 8.325], [1.21, 9.049, 7.988], [5.143, 7.518, 6.016], [9.977, 2.309, 6.324], [7.869, 8.266, 10.767], [10.414, 9.811, 12.272], [0.334, 7.009, 12.71], [9.336, 6.486, 6.039], [7.905, 10.429, 8.343], [3.895, 0.395, 10.501], [2.366, 6.455, 7.233], [0.948, 1.643, 5.989], [5.175, 7.497, 12.154], [6.151, 1.276, 9.811], [7.331, 5.355, 7.104], [2.624, 7.369, 11.371], [8.602, 1.874, 5.515], [3.956, 3.6, 9.922], [1.222, 7.476, 7.778], [6.362, 3.542, 5.455], [3.753, 7.246, 6.879], [2.174, 0.802, 6.669], [4.102, 6.592, 11.417], [5.979, 4.816, 6.385], [10.334, 9.829, 8.264], [5.356, 10.391, 7.554], [4.13, 4.898, 8.981], [1.809, 9.721, 6.641], [2.164, 3.183, 11.83], [3.682, 3.617, 11.53], [3.577, 0.885, 5.848], [9.351, 0.78, 10.294], [3.937, 5.092, 12.135], [8.287, 0.62, 15.927], [8.545, 7.534, 8.234], [7.517, 5.561, 22.945], [6.173, 3.904, 20.358], [2.265, 6.68, 23.242], [0.681, 9.836, 19.913], [8.478, 7.606, 13.708], [9.267, 1.428, 23.243], [3.021, 9.091, 19.43], [7.515, 8.087, 22.753], [3.472, 3.715, 19.096], [4.015, 4.096, 24.342], [4.007, 2.84, 22.759], [5.765, 8.052, 24.705], [2.265, 1.431, 23.243], [8.922, 9.232, 20.304], [5.767, 6.678, 23.237], [4.014, 9.345, 24.34], [2.268, 5.246, 24.772], [0.486, 1.79, 18.979], [0.266, 7.882, 15.83], [0.512, 8.086, 22.756], [5.831, 0.254, 18.142], [2.295, 0.366, 19.183], [4.194, 2.656, 20.534], [5.768, 5.244, 24.766], [0.513, 2.837, 22.761], [7.524, 1.089, 19.075], [1.947, 3.959, 17.833], [5.766, 1.429, 23.242], [9.266, 2.801, 24.714], [2.263, 8.053, 24.711], [5.765, 10.493, 24.768], [2.266, 10.495, 24.77], [4.015, 0.314, 22.95], [7.515, 2.836, 22.758], [1.007, 4.412, 19.554], [7.175, 8.353, 20.452], [7.482, 2.338, 20.637], [0.337, 2.98, 20.608], [4.043, 7.842, 20.453], [4.756, 6.954, 18.82], [8.484, 10.213, 14.601], [0.515, 9.342, 24.341], [7.516, 9.341, 24.339], [9.266, 10.491, 24.77], [3.586, 4.464, 16.589], [8.354, 6.932, 16.822], [5.946, 6.704, 21.208], [9.502, 0.286, 19.126], [9.213, 6.712, 21.174], [7.516, 0.312, 22.952], [7.535, 5.373, 20.696], [6.292, 7.066, 17.64], [9.265, 8.05, 24.708], [0.326, 7.93, 20.552], [5.462, 2.392, 17.554], [7.517, 4.095, 24.338], [5.776, 1.515, 21.214], [9.264, 5.244, 24.768], [3.504, 1.129, 15.08], [0.516, 4.093, 24.345], [2.282, 1.826, 20.978], [5.764, 2.804, 24.71], [5.498, 9.287, 20.596], [0.516, 0.31, 22.95], [0.518, 5.559, 22.952], [2.264, 2.804, 24.715], [9.267, 6.678, 23.239], [4.007, 8.089, 22.756], [9.321, 1.452, 21.059], [4.014, 5.563, 22.951], [8.1, 5.099, 12.768], [2.134, 7.073, 21.065], [10.342, 9.342, 14.241], [6.788, 8.952, 18.351], [7.524, 6.636, 19.233], [10.369, 2.823, 14.717], [9.179, 0.038, 17.187], [5.249, 3.812, 16.569], [5.642, 3.271, 14.938], [10.499, 7.374, 18.599], [9.315, 6.008, 13.494], [9.562, 5.341, 15.132], [5.123, 7.145, 15.886], [4.315, 8.697, 15.505], [2.708, 8.575, 14.935], [4.23, 1.05, 19.252], [2.095, 0.381, 17.239], [6.829, 8.671, 12.509], [5.409, 9.443, 14.317], [6.65, 0.575, 16.244], [8.896, 3.897, 20.468], [6.402, 5.014, 17.159], [4.718, 2.41, 12.028], [8.665, 2.16, 15.594], [10.098, 6.751, 16.952], [5.425, 1.174, 14.297], [4.478, 9.622, 17.028], [0.715, 5.3, 17.018]]}, "structure_after_r2SCAN": {"cell_angstrom": [10.5, 10.5, 30.0], "elements": "O O O O Si O O Si Si Si O O Si O O O O Si Si O O O O O Si Si O Si O O O O O Si Si Si O Si Si Si Si O O O O O O Si O O O O O O O O O O Si Si Si O O Si O O Si O O O Si O O O Hf O O Hf O O O Hf O O Hf O Hf Hf O O O O Hf Hf Hf O O O Hf Hf O O O O O O O Hf Hf Hf Hf O O Hf Hf O O O O Hf O O Hf Hf O Hf O Hf O O O Hf O O O O O O Hf O O O O O Tm O O Tm O Mo O O Mo O O Mo O O O Tm O O O O O O Mo Tm O O", "tags": "01001011111001110110111010011010100000000111001001101010000100000110111021211212122221222112111221122222221111111222111112112112121212122222121111111111111111111111111111", "positions_angstrom": [[6.782, 2.084, 7.468], [10.485, 7.827, 10.222], [2.41, 1.189, 8.265], [6.141, 0.869, 5.228], [0.971, 6.994, 11.266], [6.708, 7.78, 6.496], [0.346, 0.402, 14.719], [10.492, 0.533, 11.403], [10.216, 4.974, 9.725], [1.583, 0.746, 15.71], [10.227, 3.474, 10.371], [4.824, 8.987, 5.349], [7.979, 6.825, 6.914], [5.908, 0.229, 12.249], [4.591, 6.138, 9.917], [1.002, 5.51, 10.578], [10.348, 5.186, 8.15], [2.526, 0.314, 9.638], [8.886, 7.459, 9.845], [9.706, 1.882, 7.87], [1.393, 0.809, 10.654], [1.052, 2.268, 16.213], [8.917, 5.83, 10.201], [5.014, 4.557, 7.665], [5.195, 1.057, 11.071], [10.426, 5.354, 6.534], [1.465, 5.712, 6.082], [0.495, 3.294, 11.801], [2.257, 9.292, 9.206], [2.702, 5.34, 8.36], [0.006, 4.195, 13.057], [10.083, 3.88, 5.978], [10.388, 1.861, 12.409], [9.359, 0.531, 8.705], [7.016, 2.098, 5.855], [4.957, 0.007, 5.956], [5.346, 5.989, 5.406], [6.513, 0.741, 8.325], [1.21, 9.049, 7.988], [5.143, 7.518, 6.016], [9.977, 2.309, 6.324], [7.861, 8.263, 10.752], [10.387, 9.694, 12.195], [0.189, 6.879, 12.709], [9.336, 6.486, 6.039], [7.905, 10.429, 8.343], [3.902, 0.345, 10.447], [2.366, 6.455, 7.233], [0.948, 1.643, 5.989], [5.141, 7.405, 12.175], [6.158, 1.292, 9.81], [7.331, 5.355, 7.104], [2.57, 7.296, 11.43], [8.602, 1.874, 5.515], [3.91, 3.588, 9.904], [1.222, 7.476, 7.778], [6.362, 3.542, 5.455], [3.753, 7.246, 6.879], [2.174, 0.802, 6.669], [4.057, 6.533, 11.432], [5.979, 4.816, 6.385], [10.334, 9.829, 8.264], [5.356, 10.391, 7.554], [4.13, 4.898, 8.981], [1.809, 9.721, 6.641], [2.099, 3.147, 11.825], [3.616, 3.579, 11.503], [3.577, 0.885, 5.848], [9.344, 0.76, 10.291], [3.88, 5.033, 12.138], [7.808, 0.122, 15.607], [8.545, 7.534, 8.234], [6.766, 4.896, 22.704], [5.456, 3.303, 20.112], [1.514, 6.016, 23.001], [-0.028, 9.114, 19.458], [8.313, 7.276, 13.439], [8.516, 0.764, 23.002], [2.409, 8.631, 19.332], [6.764, 7.423, 22.512], [2.89, 3.31, 18.922], [3.264, 3.432, 24.101], [3.256, 2.175, 22.518], [5.015, 7.388, 24.464], [1.514, 0.767, 23.002], [8.231, 8.665, 20.21], [5.017, 6.014, 22.996], [3.264, 8.681, 24.099], [1.517, 4.582, 24.531], [-0.292, 1.109, 18.799], [-0.283, 7.469, 15.811], [-0.238, 7.422, 22.515], [5.201, -0.096, 17.773], [1.588, -0.18, 18.966], [3.51, 2.092, 20.282], [5.018, 4.58, 24.525], [-0.237, 2.173, 22.52], [6.845, 0.628, 18.775], [1.403, 3.668, 17.644], [5.016, 0.764, 23.001], [8.516, 2.137, 24.473], [1.512, 7.389, 24.47], [5.015, 9.828, 24.528], [1.516, 9.83, 24.529], [3.264, -0.35, 22.709], [6.764, 2.172, 22.517], [0.337, 3.792, 19.341], [6.458, 7.79, 20.306], [6.764, 1.757, 20.413], [-0.404, 2.363, 20.352], [3.33, 7.255, 20.25], [4.044, 6.528, 18.524], [8.057, 9.677, 14.304], [-0.235, 8.678, 24.1], [6.766, 8.677, 24.098], [8.516, 9.827, 24.529], [2.977, 4.257, 16.383], [7.649, 6.62, 16.539], [5.21, 6.041, 20.956], [8.771, -0.346, 18.898], [8.437, 6.089, 20.932], [6.766, -0.352, 22.711], [6.8, 4.813, 20.358], [5.576, 6.768, 17.376], [8.514, 7.386, 24.467], [-0.431, 7.321, 20.32], [4.794, 1.999, 17.188], [6.767, 3.43, 24.098], [5.057, 0.909, 20.972], [8.514, 4.58, 24.527], [3.024, 0.84, 14.989], [-0.234, 3.429, 24.104], [1.576, 1.222, 20.701], [5.014, 2.14, 24.469], [4.783, 8.625, 20.631], [-0.234, -0.354, 22.71], [-0.233, 4.894, 22.711], [1.514, 2.139, 24.474], [8.517, 6.013, 22.998], [3.256, 7.424, 22.515], [8.574, 0.83, 20.841], [3.264, 4.898, 22.71], [7.897, 4.744, 12.445], [1.394, 6.472, 20.811], [10.166, 8.859, 14.039], [6.073, 8.587, 18.252], [6.757, 6.165, 18.959], [9.968, 2.486, 14.612], [8.552, -0.496, 16.928], [4.611, 3.528, 16.343], [5.049, 3.117, 14.694], [9.686, 6.664, 18.432], [9.044, 5.65, 13.267], [8.924, 5.017, 14.936], [4.525, 6.785, 15.491], [3.73, 8.35, 15.117], [2.072, 8.342, 14.588], [3.57, 0.578, 18.915], [1.555, -0.176, 17.019], [6.791, 8.653, 12.51], [4.798, 9.245, 14.044], [6.159, 0.179, 15.916], [8.176, 3.304, 20.213], [5.771, 4.68, 16.984], [4.615, 2.341, 11.993], [8.226, 1.654, 15.263], [9.372, 6.262, 16.702], [4.95, 0.983, 14.146], [3.952, 9.12, 16.714], [-0.02, 4.765, 16.772]]}, "notes_on_the_results": {"known_limit": "Where our DFT code holds a lanthanide's 4f shell in the core, it uses pslibrary's PAW files with an added f projector. That projector was set by agreement with VASP, so a repeat in VASP isn't wholly independent. "}, "run_times": ["melt and quench of 2 cells with the learned potential PET-MAD, 64 runs (170 atoms): 2,460 to 6,256 s each on 4 vCPUs (AMD EPYC, Intel Xeon).", "r²SCAN relaxation in our DFT code, 127 runs (170 atoms): 142 to 1,276 s each on 16 vCPUs (AMD EPYC, Intel Xeon).", "HSE06 single point in our DFT code, 4 runs (170 atoms): 620 to 1,234 s each on 16 vCPUs (AMD EPYC, Intel Xeon)."]}